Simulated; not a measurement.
{"material": "amorphous Nd₁O₀.₉₁N₀.₃₉ on 3C-SiC", "family": "amorphous insulators on silicon, germanium and other cubic channels", "design": {"channel": "3C-SiC", "host": "Nd", "guest": null, "share": 0.3, "nitrogen": 0.3}, "what": "one periodic stack of amorphous Nd₁O₀.₉₁N₀.₃₉ and 3C-SiC(001), with two interfaces", "formula": "Nd35C60N19O44Si70", "method": "A stack is periodic, with two abrupt interfaces on 3C-SiC(001), and has no native oxide, interlayer, hydrogen or fixed charge. Both of the channel's faces end in Si. The insulator has just enough extra anions to take the electrons of the faces' cut bonds. The insulator was melted and quenched between the faces by the learned potential PET-MAD, with every mass set to 25 u, under restraints that keep the channel whole, its back bonds free of anions, the anions apart and the film unpolarised. Then r²SCAN relaxed it for up to about eight steps at one k-point, with the channel's inner planes held, and lined up the two sides by the potentials at their atoms. The insulator's edges are medians over 6 cells of the glass alone, which PET-MAD quenched and r²SCAN relaxed. They are from PBE0 with 1/ε∞ of exact exchange, in one snapshot of PET-MAD's zero-point and 300 K vibrations. The channel's edges are HSE06's at r²SCAN's lattice, with the valence edge raised as spin–orbit coupling raises r²SCAN's. The code is our DFT code, but for the channel's lattice and spin–orbit shift and the glass's ε∞, which are VASP's.", "check_against_measurements": {"summary": "This method failed its check, against internal photoemission from one group on 12 channels and photoemission from seven groups on silicon. Between channels, a change in the insulator's conduction edge over the channel's valence edge was 0.68 eV off (root mean square), where 0.5 was allowed and predicting no change gives 0.70. A change of insulator was 0.69 eV off for electrons, against 0.64, and 0.87 for holes, against 0.92. Without silica, both were about twice as far off as predicting no change. Against internal photoemission, the conduction edges of insulators other than silica lay 0.5 eV too low on silicon, on average, and 0.5 eV too high on germanium. Barriers for holes were 0.7 eV too high on average, and Al₂O₃'s and HfO₂'s on silicon 0.9 to 2.3 eV too high. Nine of the alloy channels weren't compared, SiGe among them. The channel's gap, which the barrier for electrons subtracts, is unchecked, as are the density, the permittivity and the bonds.", "properties": {}}, "known_limit": "Where our DFT code holds a lanthanide's 4f shell in the core, it uses pslibrary's PAW files with an added f projector. That projector was set by agreement with VASP, so a repeat in VASP isn't wholly independent.", "caveats": ["The potential feels no long-range field, and it sets where the ions near the interface end up, and so the interface's dipole. Melting eight pairs again in r²SCAN moved their mean barriers by up to 0.7 eV, and the standard errors leave that out.", "A stack has a gap if r²SCAN gives it over 0.3 eV at its one k-point. The others are averaged in, and the mean is unsound if they are the majority.", "The learned potential treated Nd as La. DFT has Nd with its 4f shell in the core, so the edges leave out any 4f levels.", "By our own rule, a cell is partly crystallised if its cations' strongest Bragg peak is over half a perfect crystal's. Glassy ones have 0.15 to 0.4 of it, and some lie between.", "The hybrid's gaps of these glasses can miss those of real films by about 2 eV either way. Silica's is 9.9 eV against a measured 8.9 (Afanas'ev and Stesmans, 2000)."], "this_stack": {"electron_barrier_ev": 0.611, "hole_barrier_ev": -0.015, "r2scan_gap_at_one_k_point_ev": 1.978}, "mean_of_all_stacks": {"electron_barrier_ev": 0.916, "hole_barrier_ev": -0.321, "percent_with_a_gap": 90.0}, "partly_crystallised": false, "strongest_bragg_peak_of_the_cations": 0.307, "mean_atom_of_the_channel_faces": {"bonds_to_insulator_anions": 2.0, "bonds_to_insulator_cations": 0.0, "bonds_along_the_face": 0.0, "share_with_under_four_bonds": 0.0}, "largest_force_left_ev_angstrom": 0.271, "quench_ps": 14.1, "structure_from_learned_potential": {"lattice_angstrom": [[8.708, 4.354, 0.0], [-4.354, 8.708, 0.0], [0.0, 0.0, 33.558]], "sites_fractional": [["Si", 0.9971, 0.9976, 0.3866], ["Si", 0.2951, 0.1018, 0.3888], ["Si", 0.2301, 0.4149, 0.3931], ["Si", 0.5272, 0.5075, 0.3869], ["Si", 0.3978, 0.7995, 0.3879], ["Si", 0.6985, 0.9011, 0.3853], ["Si", 0.5745, 0.1907, 0.3865], ["Si", 0.8663, 0.2818, 0.3907], ["Si", 0.8076, 0.6002, 0.3907], ["Si", 0.1034, 0.7015, 0.3929], ["C", 0.2466, 0.2557, 0.3592], ["C", 0.3471, 0.9512, 0.3566], ["C", 0.4564, 0.6529, 0.3562], ["C", 0.55, 0.3491, 0.3552], ["C", 0.644, 0.0481, 0.3551], ["C", 0.7532, 0.7489, 0.3566], ["C", 0.8501, 0.4439, 0.359], ["C", 0.942, 0.1475, 0.3568], ["C", 0.0507, 0.8474, 0.3576], ["C", 0.1565, 0.5517, 0.3592], ["Si", 0.0969, 0.2033, 0.3252], ["Si", 0.1987, 0.899, 0.3242], ["Si", 0.3023, 0.601, 0.3246], ["Si", 0.398, 0.3017, 0.324], ["Si", 0.4954, 0.9982, 0.3232], ["Si", 0.6031, 0.7012, 0.3236], ["Si", 0.7015, 0.3988, 0.3239], ["Si", 0.7961, 0.0986, 0.3231], ["Si", 0.9018, 0.7989, 0.3242], ["Si", 0.0034, 0.4973, 0.3263], ["C", 0.15, 0.05, 0.2919], ["C", 0.45, 0.15, 0.2919], ["C", 0.35, 0.45, 0.2919], ["C", 0.65, 0.55, 0.2919], ["C", 0.55, 0.85, 0.2919], ["C", 0.85, 0.95, 0.2919], ["C", 0.75, 0.25, 0.2919], ["C", 0.05, 0.35, 0.2919], ["C", 0.95, 0.65, 0.2919], ["C", 0.25, 0.75, 0.2919], ["Si", 0.0, 0.0, 0.2595], ["Si", 0.3, 0.1, 0.2595], ["Si", 0.2, 0.4, 0.2595], ["Si", 0.5, 0.5, 0.2595], ["Si", 0.4, 0.8, 0.2595], ["Si", 0.7, 0.9, 0.2595], ["Si", 0.6, 0.2, 0.2595], ["Si", 0.9, 0.3, 0.2595], ["Si", 0.8, 0.6, 0.2595], ["Si", 0.1, 0.7, 0.2595], ["C", 0.25, 0.25, 0.2271], ["C", 0.35, 0.95, 0.2271], ["C", 0.45, 0.65, 0.2271], ["C", 0.55, 0.35, 0.2271], ["C", 0.65, 0.05, 0.2271], ["C", 0.75, 0.75, 0.2271], ["C", 0.85, 0.45, 0.2271], ["C", 0.95, 0.15, 0.2271], ["C", 0.05, 0.85, 0.2271], ["C", 0.15, 0.55, 0.2271], ["Si", 0.1, 0.2, 0.1946], ["Si", 0.2, 0.9, 0.1946], ["Si", 0.3, 0.6, 0.1946], ["Si", 0.4, 0.3, 0.1946], ["Si", 0.5, 1.0, 0.1946], ["Si", 0.6, 0.7, 0.1946], ["Si", 0.7, 0.4, 0.1946], ["Si", 0.8, 0.1, 0.1946], ["Si", 0.9, 0.8, 0.1946], ["Si", 1.0, 0.5, 0.1946], ["C", 0.15, 0.05, 0.1622], ["C", 0.45, 0.15, 0.1622], ["C", 0.35, 0.45, 0.1622], ["C", 0.65, 0.55, 0.1622], ["C", 0.55, 0.85, 0.1622], ["C", 0.85, 0.95, 0.1622], ["C", 0.75, 0.25, 0.1622], ["C", 0.05, 0.35, 0.1622], ["C", 0.95, 0.65, 0.1622], ["C", 0.25, 0.75, 0.1622], ["Si", 0.0, 0.0, 0.1297], ["Si", 0.3, 0.1, 0.1297], ["Si", 0.2, 0.4, 0.1297], ["Si", 0.5, 0.5, 0.1297], ["Si", 0.4, 0.8, 0.1297], ["Si", 0.7, 0.9, 0.1297], ["Si", 0.6, 0.2, 0.1297], ["Si", 0.9, 0.3, 0.1297], ["Si", 0.8, 0.6, 0.1297], ["Si", 0.1, 0.7, 0.1297], ["C", 0.25, 0.25, 0.0973], ["C", 0.35, 0.95, 0.0973], ["C", 0.45, 0.65, 0.0973], ["C", 0.55, 0.35, 0.0973], ["C", 0.65, 0.05, 0.0973], ["C", 0.75, 0.75, 0.0973], ["C", 0.85, 0.45, 0.0973], ["C", 0.95, 0.15, 0.0973], ["C", 0.05, 0.85, 0.0973], ["C", 0.15, 0.55, 0.0973], ["Si", 0.1018, 0.1975, 0.0648], ["Si", 0.2, 0.9011, 0.0645], ["Si", 0.2983, 0.6025, 0.0648], ["Si", 0.3977, 0.3051, 0.0645], ["Si", 0.5018, 0.0047, 0.0633], ["Si", 0.6005, 0.7034, 0.0655], ["Si", 0.6982, 0.3987, 0.0656], ["Si", 0.7967, 0.0963, 0.0635], ["Si", 0.9006, 0.7965, 0.0646], ["Si", 0.0034, 0.4966, 0.0656], ["C", 0.1505, 0.05, 0.0306], ["C", 0.4467, 0.1571, 0.0315], ["C", 0.3469, 0.4573, 0.032], ["C", 0.6502, 0.5521, 0.0352], ["C", 0.5534, 0.853, 0.0297], ["C", 0.847, 0.9432, 0.0291], ["C", 0.7462, 0.2476, 0.0308], ["C", 0.0543, 0.3471, 0.0322], ["C", 0.9552, 0.6437, 0.0329], ["C", 0.249, 0.7529, 0.0318], ["Si", 0.0036, 0.9882, 0.9994], ["Si", 0.3003, 0.1089, 0.9976], ["Si", 0.203, 0.3978, 0.998], ["Si", 0.4966, 0.5267, 0.001], ["Si", 0.397, 0.8058, 0.9995], ["Si", 0.7079, 0.8662, 0.9948], ["Si", 0.5809, 0.2343, 0.9976], ["Si", 0.9038, 0.2949, 0.0031], ["Si", 0.8054, 0.5758, 0.0051], ["Si", 0.102, 0.699, 0.9991], ["Nd", 0.1681, 0.7017, 0.6338], ["Nd", 0.3498, 0.9638, 0.4809], ["O", 0.3522, 0.549, 0.6078], ["N", 0.9715, 0.8583, 0.611], ["O", 0.1661, 0.4244, 0.4373], ["Nd", 0.1191, 0.0387, 0.5821], ["N", 0.6462, 0.4282, 0.7928], ["N", 0.2515, 0.2534, 0.9687], ["O", 0.7816, 0.2715, 0.5087], ["Nd", 0.4967, 0.7942, 0.9041], ["Nd", 0.0007, 0.7586, 0.5422], ["Nd", 0.4514, 0.3825, 0.9142], ["O", 0.2868, 0.4756, 0.7912], ["N", 0.2867, 0.8622, 0.5902], ["O", 0.6579, 0.8618, 0.6981], ["Nd", 0.2155, 0.3924, 0.5665], ["O", 0.5714, 0.5052, 0.6995], ["Nd", 0.9612, 0.4682, 0.4744], ["O", 0.9912, 0.676, 0.8578], ["O", 0.4262, 0.4292, 0.5162], ["N", 0.0292, 0.4924, 0.6043], ["O", 0.5171, 0.2011, 0.6838], ["O", 0.7613, 0.7065, 0.9772], ["Nd", 0.48, 0.7165, 0.5725], ["N", 0.6525, 0.3071, 0.8799], ["Nd", 0.7695, 0.1499, 0.9202], ["O", 0.9905, 0.309, 0.8664], ["N", 0.952, 0.6492, 0.4185], ["O", 0.1175, 0.0475, 0.8273], ["O", 0.661, 0.2615, 0.5968], ["O", 0.8569, 0.4381, 0.9775], ["Nd", 0.6859, 0.0578, 0.5619], ["N", 0.6029, 0.8921, 0.6056], ["Nd", 0.9426, 0.8886, 0.8188], ["N", 0.4506, 0.6687, 0.9707], ["Nd", 0.0043, 0.2295, 0.7822], ["O", 0.135, 0.9508, 0.5082], ["O", 0.9041, 0.9792, 0.8849], ["O", 0.1354, 0.5716, 0.5146], ["Nd", 0.4646, 0.7214, 0.7053], ["O", 0.1969, 0.1587, 0.7429], ["Nd", 0.7852, 0.4638, 0.7332], ["O", 0.3727, 0.5966, 0.8744], ["O", 0.4605, 0.9503, 0.8497], ["Nd", 0.3952, 0.3171, 0.7394], ["N", 0.4929, 0.121, 0.7683], ["Nd", 0.094, 0.9958, 0.7024], ["O", 0.0627, 0.2392, 0.5333], ["Nd", 0.4122, 0.0163, 0.6399], ["O", 0.5537, 0.8536, 0.4117], ["O", 0.5819, 0.1414, 0.9575], ["N", 0.0456, 0.8432, 0.9707], ["N", 0.2764, 0.8636, 0.6823], ["Nd", 0.8152, 0.4311, 0.5713], ["Nd", 0.1606, 0.4899, 0.8509], ["Nd", 0.4893, 0.5979, 0.8137], ["O", 0.674, 0.6841, 0.8712], ["O", 0.7127, 0.2366, 0.412], ["O", 0.4736, 0.7681, 0.4989], ["N", 0.8216, 0.6124, 0.5172], ["Nd", 0.3165, 0.9704, 0.7901], ["Nd", 0.8893, 0.7679, 0.9158], ["O", 0.9592, 0.5938, 0.6971], ["N", 0.8963, 0.2467, 0.7159], ["O", 0.074, 0.8614, 0.7597], ["O", 0.8452, 0.9525, 0.4119], ["Nd", 0.0709, 0.3689, 0.6659], ["O", 0.7029, 0.9156, 0.9474], ["Nd", 0.9616, 0.1082, 0.485], ["Nd", 0.6074, 0.1473, 0.8266], ["N", 0.4372, 0.1445, 0.4177], ["O", 0.9481, 0.1481, 0.975], ["Nd", 0.6861, 0.0853, 0.7231], ["N", 0.6613, 0.5539, 0.4182], ["O", 0.6637, 0.5731, 0.6092], ["O", 0.3903, 0.4563, 0.412], ["O", 0.8097, 0.0701, 0.7914], ["Nd", 0.7975, 0.4709, 0.8483], ["Nd", 0.132, 0.141, 0.8925], ["O", 0.3847, 0.7455, 0.7677], ["O", 0.1422, 0.0494, 0.4127], ["Nd", 0.3225, 0.5837, 0.4744], ["Nd", 0.5701, 0.2926, 0.4803], ["O", 0.5122, 0.0913, 0.5126], ["N", 0.553, 0.3895, 0.976], ["O", 0.3505, 0.9551, 0.9744], ["O", 0.8297, 0.928, 0.5136], ["N", 0.2595, 0.7538, 0.4178], ["N", 0.2211, 0.2013, 0.6251], ["Nd", 0.7067, 0.7549, 0.476], ["Nd", 0.7771, 0.758, 0.6423], ["O", 0.1475, 0.5488, 0.9751], ["O", 0.2822, 0.2892, 0.8715], ["O", 0.2507, 0.4979, 0.6981], ["O", 0.9523, 0.2755, 0.4312], ["Nd", 0.1328, 0.6208, 0.7472], ["Nd", 0.5181, 0.3951, 0.6386], ["O", 0.977, 0.4729, 0.7864]]}, "structure_after_r2scan": {"lattice_angstrom": [[8.708, 4.354, 0.0], [-4.354, 8.708, 0.0], [0.0, 0.0, 33.558]], "sites_fractional": [["Si", 0.9981, 0.9979, 0.3874], ["Si", 0.2959, 0.1022, 0.3891], ["Si", 0.2283, 0.4145, 0.393], ["Si", 0.5261, 0.5076, 0.3881], ["Si", 0.3995, 0.7994, 0.3888], ["Si", 0.7003, 0.9017, 0.3863], ["Si", 0.5747, 0.1905, 0.3869], ["Si", 0.8666, 0.2801, 0.3925], ["Si", 0.8072, 0.6011, 0.3913], ["Si", 0.1042, 0.7021, 0.3934], ["C", 0.2463, 0.2559, 0.3594], ["C", 0.3481, 0.9508, 0.3572], ["C", 0.4565, 0.6527, 0.3568], ["C", 0.5496, 0.3497, 0.3559], ["C", 0.6449, 0.0479, 0.3556], ["C", 0.7539, 0.7499, 0.357], ["C", 0.8509, 0.443, 0.3599], ["C", 0.9428, 0.1482, 0.3577], ["C", 0.0513, 0.8481, 0.358], ["C", 0.1573, 0.5523, 0.3593], ["Si", 0.0969, 0.2034, 0.3255], ["Si", 0.1995, 0.8992, 0.3246], ["Si", 0.3028, 0.6011, 0.3249], ["Si", 0.3983, 0.3023, 0.3243], ["Si", 0.4963, 0.9981, 0.3236], ["Si", 0.6033, 0.7014, 0.324], ["Si", 0.7016, 0.3983, 0.3246], ["Si", 0.7969, 0.099, 0.3236], ["Si", 0.9022, 0.7993, 0.3245], ["Si", 0.0033, 0.4973, 0.3267], ["C", 0.15, 0.05, 0.2919], ["C", 0.45, 0.15, 0.2919], ["C", 0.35, 0.45, 0.2919], ["C", 0.65, 0.55, 0.2919], ["C", 0.55, 0.85, 0.2919], ["C", 0.85, 0.95, 0.2919], ["C", 0.75, 0.25, 0.2919], ["C", 0.05, 0.35, 0.2919], ["C", 0.95, 0.65, 0.2919], ["C", 0.25, 0.75, 0.2919], ["Si", 0.0, 0.0, 0.2595], ["Si", 0.3, 0.1, 0.2595], ["Si", 0.2, 0.4, 0.2595], ["Si", 0.5, 0.5, 0.2595], ["Si", 0.4, 0.8, 0.2595], ["Si", 0.7, 0.9, 0.2595], ["Si", 0.6, 0.2, 0.2595], ["Si", 0.9, 0.3, 0.2595], ["Si", 0.8, 0.6, 0.2595], ["Si", 0.1, 0.7, 0.2595], ["C", 0.25, 0.25, 0.2271], ["C", 0.35, 0.95, 0.2271], ["C", 0.45, 0.65, 0.2271], ["C", 0.55, 0.35, 0.2271], ["C", 0.65, 0.05, 0.2271], ["C", 0.75, 0.75, 0.2271], ["C", 0.85, 0.45, 0.2271], ["C", 0.95, 0.15, 0.2271], ["C", 0.05, 0.85, 0.2271], ["C", 0.15, 0.55, 0.2271], ["Si", 0.1, 0.2, 0.1946], ["Si", 0.2, 0.9, 0.1946], ["Si", 0.3, 0.6, 0.1946], ["Si", 0.4, 0.3, 0.1946], ["Si", 0.5, 1.0, 0.1946], ["Si", 0.6, 0.7, 0.1946], ["Si", 0.7, 0.4, 0.1946], ["Si", 0.8, 0.1, 0.1946], ["Si", 0.9, 0.8, 0.1946], ["Si", 1.0, 0.5, 0.1946], ["C", 0.15, 0.05, 0.1622], ["C", 0.45, 0.15, 0.1622], ["C", 0.35, 0.45, 0.1622], ["C", 0.65, 0.55, 0.1622], ["C", 0.55, 0.85, 0.1622], ["C", 0.85, 0.95, 0.1622], ["C", 0.75, 0.25, 0.1622], ["C", 0.05, 0.35, 0.1622], ["C", 0.95, 0.65, 0.1622], ["C", 0.25, 0.75, 0.1622], ["Si", 0.0, 0.0, 0.1297], ["Si", 0.3, 0.1, 0.1297], ["Si", 0.2, 0.4, 0.1297], ["Si", 0.5, 0.5, 0.1297], ["Si", 0.4, 0.8, 0.1297], ["Si", 0.7, 0.9, 0.1297], ["Si", 0.6, 0.2, 0.1297], ["Si", 0.9, 0.3, 0.1297], ["Si", 0.8, 0.6, 0.1297], ["Si", 0.1, 0.7, 0.1297], ["C", 0.25, 0.25, 0.0973], ["C", 0.35, 0.95, 0.0973], ["C", 0.45, 0.65, 0.0973], ["C", 0.55, 0.35, 0.0973], ["C", 0.65, 0.05, 0.0973], ["C", 0.75, 0.75, 0.0973], ["C", 0.85, 0.45, 0.0973], ["C", 0.95, 0.15, 0.0973], ["C", 0.05, 0.85, 0.0973], ["C", 0.15, 0.55, 0.0973], ["Si", 0.1012, 0.1976, 0.0646], ["Si", 0.1996, 0.9011, 0.0645], ["Si", 0.298, 0.6019, 0.0645], ["Si", 0.3983, 0.3046, 0.0639], ["Si", 0.5027, 0.0051, 0.0629], ["Si", 0.6005, 0.7028, 0.0651], ["Si", 0.6974, 0.3983, 0.0652], ["Si", 0.7962, 0.0963, 0.0631], ["Si", 0.9004, 0.7965, 0.0644], ["Si", 0.0034, 0.4965, 0.0653], ["C", 0.1494, 0.0493, 0.0311], ["C", 0.4487, 0.1573, 0.0306], ["C", 0.3459, 0.456, 0.0318], ["C", 0.6485, 0.5508, 0.035], ["C", 0.5543, 0.8538, 0.0302], ["C", 0.8468, 0.9431, 0.0294], ["C", 0.745, 0.2474, 0.0302], ["C", 0.0534, 0.3467, 0.0322], ["C", 0.954, 0.6435, 0.0331], ["C", 0.248, 0.7529, 0.0323], ["Si", 0.0034, 0.9864, 0.9996], ["Si", 0.2988, 0.1082, 0.998], ["Si", 0.2021, 0.3962, 0.9976], ["Si", 0.4939, 0.5249, 0.0002], ["Si", 0.3963, 0.8084, 0.0004], ["Si", 0.7085, 0.8668, 0.9949], ["Si", 0.5809, 0.2368, 0.9954], ["Si", 0.9031, 0.2949, 0.0029], ["Si", 0.8043, 0.5757, 0.0053], ["Si", 0.1013, 0.6984, 0.9994], ["Nd", 0.1487, 0.6884, 0.6316], ["Nd", 0.32, 0.9514, 0.4796], ["O", 0.3305, 0.5333, 0.6083], ["N", 0.9564, 0.8332, 0.6079], ["O", 0.1592, 0.4228, 0.4365], ["Nd", 0.1015, 0.0219, 0.5816], ["N", 0.6858, 0.4996, 0.788], ["N", 0.2468, 0.249, 0.9691], ["O", 0.7518, 0.2437, 0.5118], ["Nd", 0.5107, 0.7466, 0.9075], ["Nd", 0.9717, 0.7533, 0.5388], ["Nd", 0.4773, 0.3405, 0.909], ["O", 0.3153, 0.4592, 0.7943], ["N", 0.2697, 0.8498, 0.5904], ["O", 0.6427, 0.8805, 0.6914], ["Nd", 0.1864, 0.3783, 0.5683], ["O", 0.6167, 0.5517, 0.6853], ["Nd", 0.9527, 0.4731, 0.4718], ["O", 0.9989, 0.6581, 0.8609], ["O", 0.4264, 0.4359, 0.5131], ["N", 0.0106, 0.4614, 0.607], ["O", 0.534, 0.2353, 0.693], ["O", 0.7598, 0.706, 0.9773], ["Nd", 0.4538, 0.6983, 0.5698], ["N", 0.6673, 0.2657, 0.8707], ["Nd", 0.782, 0.1371, 0.9188], ["O", 0.996, 0.3009, 0.8755], ["N", 0.9528, 0.6481, 0.419], ["O", 0.1364, 0.0149, 0.8349], ["O", 0.6368, 0.2536, 0.5971], ["O", 0.8561, 0.4383, 0.9782], ["Nd", 0.6482, 0.0596, 0.5563], ["N", 0.5802, 0.8791, 0.5989], ["Nd", 0.9685, 0.865, 0.8214], ["N", 0.4485, 0.6707, 0.9729], ["Nd", 0.0053, 0.2072, 0.7797], ["O", 0.1087, 0.9402, 0.508], ["O", 0.8803, 0.9599, 0.8815], ["O", 0.1184, 0.564, 0.5151], ["Nd", 0.4771, 0.7259, 0.7074], ["O", 0.2048, 0.1229, 0.7481], ["Nd", 0.7921, 0.4658, 0.7266], ["O", 0.394, 0.5606, 0.8782], ["O", 0.4828, 0.8839, 0.847], ["Nd", 0.3884, 0.2839, 0.7461], ["N", 0.5109, 0.0932, 0.774], ["Nd", 0.1044, 0.9581, 0.7083], ["O", 0.0417, 0.2203, 0.5358], ["Nd", 0.394, 0.9899, 0.6354], ["O", 0.5567, 0.8525, 0.4129], ["O", 0.5861, 0.1495, 0.9538], ["N", 0.0436, 0.8419, 0.9711], ["N", 0.2771, 0.8365, 0.6814], ["Nd", 0.7942, 0.4167, 0.5697], ["Nd", 0.1746, 0.4642, 0.8527], ["Nd", 0.4959, 0.602, 0.815], ["O", 0.6967, 0.6414, 0.8826], ["O", 0.7102, 0.2371, 0.4134], ["O", 0.4479, 0.7608, 0.4991], ["N", 0.804, 0.5964, 0.5158], ["Nd", 0.3253, 0.9475, 0.795], ["Nd", 0.8872, 0.7588, 0.9165], ["O", 0.9915, 0.5691, 0.7019], ["N", 0.9032, 0.2387, 0.7174], ["O", 0.0995, 0.8285, 0.7639], ["O", 0.8469, 0.9542, 0.4127], ["Nd", 0.0782, 0.3468, 0.6676], ["O", 0.7051, 0.9161, 0.9481], ["Nd", 0.9348, 0.1012, 0.4865], ["Nd", 0.6373, 0.0676, 0.8295], ["N", 0.437, 0.1452, 0.4179], ["O", 0.9472, 0.1483, 0.975], ["Nd", 0.6871, 0.0859, 0.7233], ["N", 0.6609, 0.5558, 0.4189], ["O", 0.642, 0.5643, 0.6009], ["O", 0.3881, 0.4567, 0.4135], ["O", 0.8306, 0.0347, 0.7886], ["Nd", 0.8118, 0.4603, 0.8466], ["Nd", 0.1337, 0.1372, 0.8972], ["O", 0.3838, 0.7326, 0.7682], ["O", 0.1435, 0.0484, 0.4137], ["Nd", 0.3036, 0.5748, 0.4745], ["Nd", 0.5487, 0.2834, 0.4784], ["O", 0.4723, 0.0926, 0.511], ["N", 0.548, 0.3913, 0.9738], ["O", 0.3491, 0.9555, 0.9759], ["O", 0.799, 0.9192, 0.5114], ["N", 0.2607, 0.755, 0.4192], ["N", 0.2153, 0.1777, 0.6238], ["Nd", 0.6788, 0.7402, 0.4773], ["Nd", 0.7402, 0.7547, 0.6347], ["O", 0.1457, 0.5482, 0.976], ["O", 0.2893, 0.2687, 0.8728], ["O", 0.2681, 0.4462, 0.7031], ["O", 0.9444, 0.2701, 0.4348], ["Nd", 0.1589, 0.5878, 0.7502], ["Nd", 0.5103, 0.3991, 0.6396], ["O", 0.0194, 0.4397, 0.7937]]}, "definitions": "The barrier for holes is the channel's valence edge less the insulator's, and that for electrons is the insulator's conduction edge less the channel's. By our own rule, the glass's valence edge passes over one filled level for every 20 anions, which in oxides usually puts it 0.2 to 0.7 eV under the highest, and with nitrogen can put it further. Its conduction edge passes over up to as many empty levels that are spread over fewer than ten atoms.", "run_times": ["r²SCAN and HSE06 on the channel's crystal in our DFT code (8 atoms): 9 s on 16 vCPUs (AMD EPYC).", "melt, quench and vibrations of the glass with PET-MAD, 6 runs (92 atoms): 1,351 to 1,465 s each on 4 vCPUs (AMD EPYC).", "r²SCAN relaxation of the glass in our DFT code, 6 runs (92 atoms): 174 to 1,582 s each on 16 vCPUs (AMD EPYC, Intel Xeon).", "levels of the glass in our DFT code, once with HSE06 and twice with dielectric-dependent PBE0, 6 runs (92 atoms): 245 to 805 s each on 16 vCPUs (AMD EPYC, Intel Xeon).", "melt and quench of the insulator on the channel with PET-MAD, 10 runs (228 atoms): 499 to 1,244 s each on 16 vCPUs (AMD EPYC, Intel Xeon).", "r²SCAN relaxation of the stack in our DFT code, 10 runs (228 atoms): 117 to 385 s each on 16 vCPUs (AMD EPYC, Intel Xeon)."]}